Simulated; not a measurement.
{"material": "amorphous Al₁O₀.₆N₀.₆ on InP", "family": "amorphous insulators on silicon, germanium and other cubic channels", "design": {"channel": "InP", "host": "Al", "guest": "Al", "share": 0.5, "nitrogen": 0.5}, "what": "one periodic stack of amorphous Al₁O₀.₆N₀.₆ and InP(001), with two interfaces", "formula": "Al87In48N57O57P40", "method": "A stack is periodic, with two abrupt interfaces on InP(001), and has no native oxide, interlayer, hydrogen or fixed charge. Both of the channel's faces end in In. The insulator has just enough extra anions to take the electrons of the faces' cut bonds. The insulator was melted and quenched between the faces by the learned potential PET-MAD, with every mass set to 25 u, under restraints that keep the channel whole, its back bonds free of anions, the anions apart and the film unpolarised. Then r²SCAN relaxed it for up to about eight steps at one k-point, with the channel's inner planes held, and lined up the two sides by the potentials at their atoms. The insulator's edges are medians over 6 cells of the glass alone, which PET-MAD quenched and r²SCAN relaxed. They are from PBE0 with 1/ε∞ of exact exchange, in one snapshot of PET-MAD's zero-point and 300 K vibrations. The channel's edges are HSE06's at r²SCAN's lattice, with the valence edge raised as spin–orbit coupling raises r²SCAN's. The code is our DFT code, but for the channel's lattice and spin–orbit shift and the glass's ε∞, which are VASP's.", "check_against_measurements": {"summary": "This method failed its check, against internal photoemission from one group on 12 channels and photoemission from seven groups on silicon. Between channels, a change in the insulator's conduction edge over the channel's valence edge was 0.68 eV off (root mean square), where 0.5 was allowed and predicting no change gives 0.70. A change of insulator was 0.69 eV off for electrons, against 0.64, and 0.87 for holes, against 0.92. Without silica, both were about twice as far off as predicting no change. Against internal photoemission, the conduction edges of insulators other than silica lay 0.5 eV too low on silicon, on average, and 0.5 eV too high on germanium. Barriers for holes were 0.7 eV too high on average, and Al₂O₃'s and HfO₂'s on silicon 0.9 to 2.3 eV too high. Nine of the alloy channels weren't compared, SiGe among them. The channel's gap, which the barrier for electrons subtracts, is unchecked, as are the density, the permittivity and the bonds.", "properties": {}}, "caveats": ["The potential feels no long-range field, and it sets where the ions near the interface end up, and so the interface's dipole. Melting eight pairs again in r²SCAN moved their mean barriers by up to 0.7 eV, and the standard errors leave that out.", "A stack has a gap if r²SCAN gives it over 0.3 eV at its one k-point. The others are averaged in, and the mean is unsound if they are the majority.", "By our own rule, a cell is partly crystallised if its cations' strongest Bragg peak is over half a perfect crystal's. Glassy ones have 0.15 to 0.4 of it, and some lie between.", "The hybrid's gaps of these glasses can miss those of real films by about 2 eV either way. Silica's is 9.9 eV against a measured 8.9 (Afanas'ev and Stesmans, 2000)."], "against_photoemission": "This very pair wasn't compared. In the check's Al₂O₃ on InP, the insulator's conduction edge over the channel's valence edge is within 0.1 eV of one group's measured value, and the barrier for holes is 1.08 eV above what follows from that group's gap of the insulator. Nitrogen moves the valence edge, and this design may miss by another amount.", "this_stack": {"electron_barrier_ev": 1.857, "hole_barrier_ev": 1.514, "r2scan_gap_at_one_k_point_ev": 1.129}, "mean_of_all_stacks": {"electron_barrier_ev": 2.004, "hole_barrier_ev": 1.364, "percent_with_a_gap": 80.0}, "partly_crystallised": false, "strongest_bragg_peak_of_the_cations": 0.13, "mean_atom_of_the_channel_faces": {"bonds_to_insulator_anions": 2.125, "bonds_to_insulator_cations": 0.625, "bonds_along_the_face": 0.0, "share_with_under_four_bonds": 0.125}, "largest_force_left_ev_angstrom": 0.087, "quench_ps": 13.8, "structure_from_learned_potential": {"lattice_angstrom": [[11.81, 0.0, 0.0], [0.0, 11.81, 0.0], [0.0, 0.0, 33.724]], "sites_fractional": [["In", 0.0193, 0.0302, 0.4355], ["In", 0.2516, 0.2425, 0.4476], ["In", 0.0362, 0.5345, 0.4172], ["In", 0.284, 0.7447, 0.4504], ["In", 0.4705, 0.9814, 0.4347], ["In", 0.7527, 0.2676, 0.4427], ["In", 0.5289, 0.5164, 0.4393], ["In", 0.7963, 0.8201, 0.4465], ["P", 0.1424, 0.3685, 0.3915], ["P", 0.3681, 0.1304, 0.3947], ["P", 0.1352, 0.8784, 0.3988], ["P", 0.3939, 0.6331, 0.3974], ["P", 0.63, 0.3778, 0.3938], ["P", 0.8812, 0.1491, 0.3955], ["P", 0.633, 0.8817, 0.3981], ["P", 0.8661, 0.6478, 0.3937], ["In", 0.0076, 0.2594, 0.3486], ["In", 0.2472, 0.9996, 0.3509], ["In", 0.0081, 0.7632, 0.3513], ["In", 0.262, 0.5059, 0.351], ["In", 0.4999, 0.2507, 0.3511], ["In", 0.7561, 0.0109, 0.3522], ["In", 0.5111, 0.7565, 0.3506], ["In", 0.7555, 0.5072, 0.3504], ["P", 0.125, 0.125, 0.3064], ["P", 0.375, 0.375, 0.3064], ["P", 0.125, 0.625, 0.3064], ["P", 0.375, 0.875, 0.3064], ["P", 0.625, 0.125, 0.3064], ["P", 0.875, 0.375, 0.3064], ["P", 0.625, 0.625, 0.3064], ["P", 0.875, 0.875, 0.3064], ["In", 0.0, 0.0, 0.2626], ["In", 0.25, 0.25, 0.2626], ["In", 0.0, 0.5, 0.2626], ["In", 0.25, 0.75, 0.2626], ["In", 0.5, 0.0, 0.2626], ["In", 0.75, 0.25, 0.2626], ["In", 0.5, 0.5, 0.2626], ["In", 0.75, 0.75, 0.2626], ["P", 0.125, 0.375, 0.2189], ["P", 0.375, 0.125, 0.2189], ["P", 0.125, 0.875, 0.2189], ["P", 0.375, 0.625, 0.2189], ["P", 0.625, 0.375, 0.2189], ["P", 0.875, 0.125, 0.2189], ["P", 0.625, 0.875, 0.2189], ["P", 0.875, 0.625, 0.2189], ["In", 0.0, 0.25, 0.1751], ["In", 0.25, 0.0, 0.1751], ["In", 0.0, 0.75, 0.1751], ["In", 0.25, 0.5, 0.1751], ["In", 0.5, 0.25, 0.1751], ["In", 0.75, 0.0, 0.1751], ["In", 0.5, 0.75, 0.1751], ["In", 0.75, 0.5, 0.1751], ["P", 0.125, 0.125, 0.1313], ["P", 0.375, 0.375, 0.1313], ["P", 0.125, 0.625, 0.1313], ["P", 0.375, 0.875, 0.1313], ["P", 0.625, 0.125, 0.1313], ["P", 0.875, 0.375, 0.1313], ["P", 0.625, 0.625, 0.1313], ["P", 0.875, 0.875, 0.1313], ["In", 0.0032, 0.9971, 0.0912], ["In", 0.2563, 0.2477, 0.085], ["In", 0.0099, 0.4886, 0.0891], ["In", 0.2508, 0.7517, 0.089], ["In", 0.5074, 0.9988, 0.0831], ["In", 0.741, 0.257, 0.0877], ["In", 0.5074, 0.4943, 0.0862], ["In", 0.7467, 0.754, 0.0883], ["P", 0.1329, 0.377, 0.0409], ["P", 0.3869, 0.1252, 0.0353], ["P", 0.1356, 0.8888, 0.0451], ["P", 0.3835, 0.6361, 0.0474], ["P", 0.6398, 0.3845, 0.0405], ["P", 0.8703, 0.115, 0.0506], ["P", 0.6411, 0.8746, 0.0335], ["P", 0.8907, 0.6316, 0.0545], ["In", 0.0095, 0.2203, 0.0099], ["In", 0.2432, 0.0104, 0.9938], ["In", 0.0144, 0.7525, 0.0086], ["In", 0.2592, 0.5244, 0.0007], ["In", 0.4922, 0.2839, 0.9954], ["In", 0.8127, 0.9759, 0.9969], ["In", 0.5204, 0.7196, 0.9965], ["In", 0.779, 0.5607, 0.9966], ["O", 0.5034, 0.3803, 0.6294], ["N", 0.1061, 0.0943, 0.891], ["Al", 0.8352, 0.9835, 0.9014], ["N", 0.7488, 0.7795, 0.7111], ["Al", 0.9682, 0.4366, 0.5117], ["Al", 0.0258, 0.9672, 0.6452], ["O", 0.7616, 0.1092, 0.7881], ["Al", 0.1983, 0.0547, 0.5825], ["Al", 0.877, 0.809, 0.5948], ["Al", 0.5805, 0.8859, 0.6242], ["Al", 0.7477, 0.4445, 0.5986], ["Al", 0.4233, 0.8835, 0.9134], ["Al", 0.2388, 0.2657, 0.7927], ["Al", 0.6965, 0.9268, 0.7145], ["Al", 0.8925, 0.7543, 0.6867], ["O", 0.7419, 0.8649, 0.9114], ["Al", 0.105, 0.4761, 0.7892], ["Al", 0.5367, 0.0801, 0.6606], ["N", 0.1228, 0.5236, 0.6232], ["O", 0.3801, 0.6391, 0.7476], ["N", 0.1481, 0.6549, 0.9688], ["O", 0.7317, 0.7343, 0.8272], ["Al", 0.3059, 0.9388, 0.7944], ["Al", 0.8299, 0.5833, 0.4768], ["N", 0.766, 0.476, 0.7396], ["Al", 0.8702, 0.6231, 0.5606], ["Al", 0.3549, 0.1835, 0.7157], ["O", 0.2934, 0.1534, 0.6028], ["O", 0.9501, 0.4674, 0.9744], ["Al", 0.7746, 0.9871, 0.8134], ["Al", 0.2712, 0.5788, 0.6226], ["N", 0.0788, 0.5442, 0.526], ["O", 0.3834, 0.8033, 0.9553], ["O", 0.8902, 0.6143, 0.6694], ["Al", 0.3654, 0.6763, 0.5521], ["Al", 0.6427, 0.4638, 0.5143], ["N", 0.2331, 0.7017, 0.5824], ["Al", 0.2427, 0.5845, 0.8644], ["N", 0.5224, 0.0675, 0.5304], ["Al", 0.3625, 0.6829, 0.6963], ["N", 0.0238, 0.7679, 0.8173], ["N", 0.9705, 0.2028, 0.7437], ["Al", 0.0614, 0.1892, 0.5162], ["O", 0.0274, 0.9985, 0.7741], ["N", 0.5126, 0.2064, 0.7555], ["N", 0.1417, 0.1062, 0.4784], ["N", 0.4153, 0.8192, 0.8035], ["N", 0.5373, 0.1532, 0.6092], ["Al", 0.6465, 0.1068, 0.8673], ["O", 0.6901, 0.8894, 0.4985], ["O", 0.228, 0.9057, 0.7539], ["O", 0.0964, 0.0029, 0.6913], ["Al", 0.655, 0.8286, 0.5432], ["Al", 0.0308, 0.7094, 0.7673], ["N", 0.9146, 0.9768, 0.9475], ["O", 0.9236, 0.4713, 0.4618], ["O", 0.6982, 0.6639, 0.8955], ["Al", 0.9827, 0.5095, 0.6436], ["Al", 0.2352, 0.7628, 0.9395], ["N", 0.4274, 0.0392, 0.8008], ["Al", 0.3872, 0.1714, 0.8776], ["Al", 0.9384, 0.3599, 0.9393], ["O", 0.6051, 0.9363, 0.7546], ["N", 0.3819, 0.0096, 0.885], ["Al", 0.88, 0.802, 0.835], ["Al", 0.2113, 0.5264, 0.493], ["Al", 0.4829, 0.437, 0.5805], ["N", 0.3001, 0.0084, 0.5453], ["Al", 0.6214, 0.7244, 0.6829], ["Al", 0.6307, 0.0793, 0.5706], ["Al", 0.4308, 0.9262, 0.5279], ["Al", 0.0603, 0.6866, 0.4965], ["Al", 0.3499, 0.3932, 0.9224], ["Al", 0.8147, 0.7336, 0.9207], ["Al", 0.7945, 0.2589, 0.5378], ["O", 0.8198, 0.3673, 0.9078], ["Al", 0.0302, 0.2137, 0.8654], ["Al", 0.2183, 0.9685, 0.4997], ["N", 0.6464, 0.9653, 0.8461], ["N", 0.398, 0.4323, 0.9728], ["N", 0.0618, 0.3128, 0.9097], ["O", 0.4738, 0.4553, 0.899], ["Al", 0.7854, 0.5034, 0.6842], ["Al", 0.1049, 0.4419, 0.8872], ["O", 0.342, 0.2396, 0.8298], ["Al", 0.4916, 0.9352, 0.8354], ["N", 0.8957, 0.956, 0.8498], ["N", 0.4158, 0.305, 0.5609], ["O", 0.062, 0.1088, 0.561], ["O", 0.6545, 0.934, 0.5821], ["Al", 0.4697, 0.1911, 0.8068], ["Al", 0.4081, 0.1398, 0.5623], ["Al", 0.9289, 0.9212, 0.7441], ["O", 0.6108, 0.2102, 0.677], ["O", 0.8254, 0.8703, 0.7817], ["O", 0.5337, 0.4184, 0.7191], ["O", 0.666, 0.1079, 0.4642], ["Al", 0.8626, 0.5138, 0.7791], ["Al", 0.575, 0.3532, 0.8841], ["O", 0.3182, 0.6322, 0.5047], ["N", 0.5021, 0.7747, 0.5506], ["N", 0.6241, 0.5094, 0.5695], ["N", 0.1445, 0.6283, 0.4551], ["O", 0.6718, 0.4365, 0.855], ["N", 0.9025, 0.7201, 0.4914], ["N", 0.8907, 0.6923, 0.9646], ["N", 0.8606, 0.5276, 0.8349], ["O", 0.7636, 0.2641, 0.7267], ["Al", 0.4838, 0.7529, 0.7592], ["Al", 0.5041, 0.0461, 0.7522], ["N", 0.3167, 0.2453, 0.9171], ["O", 0.9098, 0.92, 0.5598], ["Al", 0.2912, 0.5663, 0.7786], ["O", 0.8715, 0.2487, 0.9665], ["O", 0.8844, 0.6576, 0.767], ["Al", 0.1267, 0.812, 0.5719], ["Al", 0.5422, 0.4736, 0.95], ["O", 0.9169, 0.0712, 0.6264], ["Al", 0.3913, 0.2563, 0.6233], ["N", 0.6837, 0.3098, 0.5022], ["N", 0.0132, 0.8005, 0.7224], ["Al", 0.815, 0.9936, 0.6582], ["Al", 0.9858, 0.6164, 0.8552], ["N", 0.2328, 0.1729, 0.7498], ["O", 0.1461, 0.6085, 0.7658], ["O", 0.2432, 0.4831, 0.9028], ["Al", 0.6243, 0.5312, 0.7343], ["Al", 0.4291, 0.424, 0.6778], ["Al", 0.9512, 0.8665, 0.5117], ["O", 0.271, 0.8089, 0.6847], ["Al", 0.5692, 0.186, 0.4954], ["O", 0.4954, 0.4607, 0.4983], ["N", 0.61, 0.3226, 0.9401], ["Al", 0.7582, 0.0246, 0.4957], ["N", 0.8906, 0.9639, 0.4739], ["N", 0.4869, 0.7826, 0.704], ["N", 0.8995, 0.2593, 0.84], ["Al", 0.2212, 0.9882, 0.8845], ["O", 0.6095, 0.66, 0.7652], ["N", 0.8345, 0.0094, 0.7131], ["N", 0.6591, 0.9718, 0.6621], ["O", 0.8796, 0.5138, 0.6001], ["O", 0.1259, 0.9377, 0.6066], ["Al", 0.9781, 0.2728, 0.7934], ["Al", 0.75, 0.2543, 0.9352], ["Al", 0.0074, 0.592, 0.9527], ["Al", 0.6116, 0.2821, 0.7236], ["O", 0.0077, 0.5452, 0.9041], ["O", 0.1108, 0.2561, 0.8203], ["N", 0.1137, 0.5269, 0.841], ["O", 0.6478, 0.5821, 0.6856], ["O", 0.7354, 0.3, 0.5857], ["Al", 0.3917, 0.3504, 0.5086], ["N", 0.5017, 0.8047, 0.877], ["O", 0.7169, 0.409, 0.6481], ["Al", 0.0962, 0.1072, 0.7386], ["N", 0.2503, 0.3779, 0.4886], ["Al", 0.0596, 0.0165, 0.9386], ["Al", 0.8271, 0.139, 0.7434], ["N", 0.357, 0.9009, 0.4766], ["N", 0.1858, 0.9128, 0.9346], ["Al", 0.9012, 0.3449, 0.725], ["Al", 0.1554, 0.8696, 0.7123], ["N", 0.4298, 0.0443, 0.703], ["O", 0.923, 0.4114, 0.6789], ["O", 0.2459, 0.4199, 0.7817], ["N", 0.9456, 0.2867, 0.5216], ["Al", 0.6312, 0.2843, 0.6315], ["Al", 0.8236, 0.3834, 0.8555], ["Al", 0.7271, 0.5853, 0.8531], ["Al", 0.394, 0.7323, 0.8474], ["N", 0.5404, 0.2138, 0.859], ["Al", 0.3989, 0.9019, 0.6827], ["N", 0.7783, 0.1039, 0.5455], ["N", 0.3573, 0.5589, 0.667], ["O", 0.5976, 0.7379, 0.6306], ["Al", 0.05, 0.9258, 0.8211], ["N", 0.7529, 0.7267, 0.5702], ["Al", 0.9134, 0.0654, 0.5731], ["O", 0.4465, 0.9367, 0.6345], ["O", 0.681, 0.5627, 0.4742], ["O", 0.8348, 0.5125, 0.5263], ["N", 0.6181, 0.591, 0.9717], ["O", 0.39, 0.553, 0.5832], ["Al", 0.7509, 0.7362, 0.7655], ["Al", 0.1032, 0.599, 0.5771], ["N", 0.9788, 0.416, 0.7695], ["Al", 0.6545, 0.808, 0.8721], ["N", 0.3619, 0.2837, 0.6754], ["N", 0.1107, 0.8447, 0.5149], ["Al", 0.6097, 0.6628, 0.5845], ["O", 0.9087, 0.7274, 0.8802], ["O", 0.7448, 0.1197, 0.9062], ["N", 0.9929, 0.7152, 0.5768], ["N", 0.9036, 0.8626, 0.6456], ["O", 0.4406, 0.2378, 0.4773], ["Al", 0.1704, 0.2077, 0.9269], ["O", 0.3462, 0.5986, 0.8274], ["O", 0.197, 0.9449, 0.8341], ["N", 0.1215, 0.1298, 0.9724], ["O", 0.2753, 0.7184, 0.8866]]}, "structure_after_r2scan": {"lattice_angstrom": [[11.81, 0.0, 0.0], [0.0, 11.81, 0.0], [0.0, 0.0, 33.724]], "sites_fractional": [["In", 0.0086, 0.0222, 0.4352], ["In", 0.24, 0.2322, 0.447], ["In", 0.0235, 0.5274, 0.4168], ["In", 0.2721, 0.7352, 0.4498], ["In", 0.4627, 0.974, 0.4357], ["In", 0.7409, 0.2588, 0.4427], ["In", 0.517, 0.5093, 0.4392], ["In", 0.7864, 0.81, 0.4448], ["P", 0.1358, 0.3647, 0.3913], ["P", 0.3635, 0.1246, 0.3947], ["P", 0.1299, 0.8736, 0.3987], ["P", 0.387, 0.6288, 0.3969], ["P", 0.6231, 0.3739, 0.3937], ["P", 0.8745, 0.1456, 0.3955], ["P", 0.6255, 0.8777, 0.3975], ["P", 0.8605, 0.6458, 0.3912], ["In", 0.0028, 0.2548, 0.3485], ["In", 0.2435, 0.9957, 0.3509], ["In", 0.0059, 0.7601, 0.3508], ["In", 0.2571, 0.5016, 0.3512], ["In", 0.4956, 0.2461, 0.3512], ["In", 0.7517, 0.0068, 0.3524], ["In", 0.5066, 0.752, 0.3505], ["In", 0.75, 0.5017, 0.3502], ["P", 0.125, 0.125, 0.3064], ["P", 0.375, 0.375, 0.3064], ["P", 0.125, 0.625, 0.3064], ["P", 0.375, 0.875, 0.3064], ["P", 0.625, 0.125, 0.3064], ["P", 0.875, 0.375, 0.3064], ["P", 0.625, 0.625, 0.3064], ["P", 0.875, 0.875, 0.3064], ["In", 0.0, 0.0, 0.2626], ["In", 0.25, 0.25, 0.2626], ["In", 0.0, 0.5, 0.2626], ["In", 0.25, 0.75, 0.2626], ["In", 0.5, 0.0, 0.2626], ["In", 0.75, 0.25, 0.2626], ["In", 0.5, 0.5, 0.2626], ["In", 0.75, 0.75, 0.2626], ["P", 0.125, 0.375, 0.2189], ["P", 0.375, 0.125, 0.2189], ["P", 0.125, 0.875, 0.2189], ["P", 0.375, 0.625, 0.2189], ["P", 0.625, 0.375, 0.2189], ["P", 0.875, 0.125, 0.2189], ["P", 0.625, 0.875, 0.2189], ["P", 0.875, 0.625, 0.2189], ["In", 0.0, 0.25, 0.1751], ["In", 0.25, 0.0, 0.1751], ["In", 0.0, 0.75, 0.1751], ["In", 0.25, 0.5, 0.1751], ["In", 0.5, 0.25, 0.1751], ["In", 0.75, 0.0, 0.1751], ["In", 0.5, 0.75, 0.1751], ["In", 0.75, 0.5, 0.1751], ["P", 0.125, 0.125, 0.1313], ["P", 0.375, 0.375, 0.1313], ["P", 0.125, 0.625, 0.1313], ["P", 0.375, 0.875, 0.1313], ["P", 0.625, 0.125, 0.1313], ["P", 0.875, 0.375, 0.1313], ["P", 0.625, 0.625, 0.1313], ["P", 0.875, 0.875, 0.1313], ["In", 0.0038, 0.9956, 0.0905], ["In", 0.2549, 0.2468, 0.0846], ["In", 0.009, 0.4885, 0.0891], ["In", 0.2496, 0.7513, 0.0886], ["In", 0.5063, 0.9973, 0.083], ["In", 0.7413, 0.2556, 0.0875], ["In", 0.5064, 0.494, 0.0859], ["In", 0.7454, 0.7547, 0.088], ["P", 0.1257, 0.3699, 0.0403], ["P", 0.381, 0.1195, 0.0345], ["P", 0.1276, 0.8793, 0.0434], ["P", 0.375, 0.6286, 0.0467], ["P", 0.6366, 0.3807, 0.0396], ["P", 0.8648, 0.1088, 0.0505], ["P", 0.6325, 0.8693, 0.0328], ["P", 0.8827, 0.6254, 0.0542], ["In", 0.9996, 0.2142, 0.0083], ["In", 0.2326, 0.0048, 0.9936], ["In", 0.0025, 0.7434, 0.0063], ["In", 0.2492, 0.5163, 0.0], ["In", 0.4841, 0.2785, 0.995], ["In", 0.8025, 0.9713, 0.9967], ["In", 0.51, 0.7117, 0.9957], ["In", 0.7668, 0.5485, 0.9972], ["O", 0.4863, 0.3659, 0.6286], ["N", 0.0924, 0.0813, 0.8901], ["Al", 0.8194, 0.9668, 0.9008], ["N", 0.7302, 0.7644, 0.71], ["Al", 0.9535, 0.4261, 0.5105], ["Al", 0.0092, 0.9532, 0.6444], ["O", 0.747, 0.0933, 0.7879], ["Al", 0.1829, 0.0422, 0.5819], ["Al", 0.8609, 0.7972, 0.5936], ["Al", 0.5656, 0.8721, 0.6232], ["Al", 0.7295, 0.4295, 0.5986], ["Al", 0.4068, 0.8698, 0.9121], ["Al", 0.221, 0.2501, 0.7913], ["Al", 0.6798, 0.9126, 0.7134], ["Al", 0.8742, 0.7398, 0.6857], ["O", 0.7263, 0.8484, 0.911], ["Al", 0.0869, 0.4592, 0.7883], ["Al", 0.5184, 0.0649, 0.6596], ["N", 0.1052, 0.511, 0.6222], ["O", 0.3608, 0.6218, 0.7464], ["N", 0.1337, 0.6423, 0.9682], ["O", 0.7128, 0.7179, 0.8265], ["Al", 0.2883, 0.922, 0.7934], ["Al", 0.8158, 0.5744, 0.4772], ["N", 0.7486, 0.459, 0.7385], ["Al", 0.8538, 0.6086, 0.5617], ["Al", 0.3357, 0.1689, 0.7145], ["O", 0.2777, 0.1416, 0.6015], ["O", 0.9382, 0.4512, 0.9744], ["Al", 0.7579, 0.9709, 0.8129], ["Al", 0.254, 0.5651, 0.6214], ["N", 0.0643, 0.5336, 0.5247], ["O", 0.3694, 0.7889, 0.9541], ["O", 0.8724, 0.5997, 0.6684], ["Al", 0.3497, 0.6636, 0.5516], ["Al", 0.6279, 0.4524, 0.5139], ["N", 0.2167, 0.6885, 0.5815], ["Al", 0.2254, 0.5705, 0.8637], ["N", 0.5073, 0.0562, 0.5294], ["Al", 0.3434, 0.6668, 0.6952], ["N", 0.0059, 0.7506, 0.8165], ["N", 0.9521, 0.1879, 0.7427], ["Al", 0.0479, 0.1794, 0.5156], ["O", 0.0103, 0.9821, 0.7734], ["N", 0.4915, 0.191, 0.7542], ["N", 0.1307, 0.0968, 0.4782], ["N", 0.3984, 0.8026, 0.8023], ["N", 0.52, 0.1391, 0.6083], ["Al", 0.6284, 0.091, 0.8667], ["O", 0.6773, 0.8773, 0.4976], ["O", 0.2112, 0.8872, 0.7529], ["O", 0.079, 0.9874, 0.6905], ["Al", 0.6406, 0.8163, 0.5421], ["Al", 0.0122, 0.6929, 0.7662], ["N", 0.9013, 0.9638, 0.9467], ["O", 0.9086, 0.4633, 0.4607], ["O", 0.6791, 0.647, 0.8948], ["Al", 0.9655, 0.4946, 0.6431], ["Al", 0.2206, 0.75, 0.939], ["N", 0.41, 0.0227, 0.7998], ["Al", 0.3701, 0.1573, 0.8767], ["Al", 0.9223, 0.3473, 0.9379], ["O", 0.5883, 0.925, 0.7529], ["N", 0.3661, 0.9961, 0.8843], ["Al", 0.8619, 0.7849, 0.8341], ["Al", 0.198, 0.5157, 0.4924], ["Al", 0.4664, 0.424, 0.5801], ["N", 0.2858, 0.995, 0.5449], ["Al", 0.6029, 0.7084, 0.6821], ["Al", 0.6152, 0.0668, 0.5699], ["Al", 0.4162, 0.914, 0.5272], ["Al", 0.0464, 0.6762, 0.4954], ["Al", 0.3354, 0.3814, 0.9218], ["Al", 0.7967, 0.7155, 0.9201], ["Al", 0.7797, 0.2474, 0.5372], ["O", 0.8031, 0.3537, 0.9068], ["Al", 0.014, 0.1992, 0.8645], ["Al", 0.2051, 0.9577, 0.4989], ["N", 0.6299, 0.9496, 0.8456], ["N", 0.3855, 0.4232, 0.9718], ["N", 0.0455, 0.2978, 0.9088], ["O", 0.4594, 0.4427, 0.8982], ["Al", 0.7687, 0.4874, 0.6833], ["Al", 0.0892, 0.427, 0.8863], ["O", 0.3239, 0.2238, 0.8287], ["Al", 0.4755, 0.9184, 0.8338], ["N", 0.8793, 0.9388, 0.8492], ["N", 0.4015, 0.2921, 0.5598], ["O", 0.0462, 0.0965, 0.5599], ["O", 0.6379, 0.9215, 0.5809], ["Al", 0.4511, 0.1747, 0.8057], ["Al", 0.3925, 0.1267, 0.5614], ["Al", 0.9115, 0.9056, 0.7436], ["O", 0.5919, 0.1948, 0.6762], ["O", 0.8072, 0.854, 0.7809], ["O", 0.5154, 0.4031, 0.7182], ["O", 0.6516, 0.0973, 0.4634], ["Al", 0.8442, 0.4979, 0.7781], ["Al", 0.5583, 0.3384, 0.8831], ["O", 0.3056, 0.6206, 0.5038], ["N", 0.4879, 0.7609, 0.5497], ["N", 0.6083, 0.4967, 0.5689], ["N", 0.1329, 0.6191, 0.4544], ["O", 0.6548, 0.4212, 0.8538], ["N", 0.8895, 0.7114, 0.4893], ["N", 0.8764, 0.6764, 0.9635], ["N", 0.8434, 0.5115, 0.834], ["O", 0.7443, 0.2472, 0.7262], ["Al", 0.4645, 0.7342, 0.7582], ["Al", 0.4842, 0.0307, 0.7508], ["N", 0.302, 0.2338, 0.9162], ["O", 0.894, 0.9077, 0.5586], ["Al", 0.2721, 0.5503, 0.7776], ["O", 0.8563, 0.235, 0.9653], ["O", 0.8659, 0.6415, 0.7659], ["Al", 0.111, 0.7994, 0.5709], ["Al", 0.5282, 0.4656, 0.9483], ["O", 0.9005, 0.0569, 0.6256], ["Al", 0.3757, 0.2423, 0.6224], ["N", 0.6693, 0.2989, 0.5017], ["N", 0.9952, 0.7848, 0.7214], ["Al", 0.7986, 0.9803, 0.6574], ["Al", 0.9688, 0.6001, 0.8542], ["N", 0.2138, 0.1577, 0.7485], ["O", 0.1272, 0.5921, 0.7648], ["O", 0.2271, 0.4693, 0.9022], ["Al", 0.607, 0.5146, 0.733], ["Al", 0.4095, 0.4087, 0.6771], ["Al", 0.9372, 0.8564, 0.5105], ["O", 0.2522, 0.7928, 0.6831], ["Al", 0.5553, 0.176, 0.4949], ["O", 0.4817, 0.4493, 0.4973], ["N", 0.595, 0.3105, 0.9395], ["Al", 0.744, 0.0132, 0.4946], ["N", 0.8778, 0.9552, 0.4728], ["N", 0.468, 0.7661, 0.7031], ["N", 0.8825, 0.2435, 0.8394], ["Al", 0.2054, 0.9732, 0.8834], ["O", 0.5919, 0.6432, 0.7639], ["N", 0.8182, 0.9937, 0.7123], ["N", 0.6433, 0.9585, 0.661], ["O", 0.8618, 0.4981, 0.5999], ["O", 0.1095, 0.925, 0.6056], ["Al", 0.9594, 0.2565, 0.7926], ["Al", 0.7344, 0.2403, 0.9343], ["Al", 0.9934, 0.5765, 0.9522], ["Al", 0.5925, 0.266, 0.7227], ["O", 0.9912, 0.5289, 0.9035], ["O", 0.0929, 0.2409, 0.8191], ["N", 0.0971, 0.5113, 0.8401], ["O", 0.6313, 0.5666, 0.6846], ["O", 0.7172, 0.2858, 0.5849], ["Al", 0.3775, 0.3393, 0.5079], ["N", 0.4845, 0.7907, 0.8755], ["O", 0.6998, 0.3922, 0.6477], ["Al", 0.0775, 0.0924, 0.738], ["N", 0.236, 0.367, 0.4881], ["Al", 0.0468, 0.0036, 0.9378], ["Al", 0.8093, 0.1231, 0.7428], ["N", 0.3445, 0.8912, 0.4759], ["N", 0.1713, 0.8993, 0.9336], ["Al", 0.8814, 0.3292, 0.7244], ["Al", 0.1378, 0.8539, 0.7113], ["N", 0.4104, 0.0288, 0.7015], ["O", 0.9057, 0.3963, 0.6783], ["O", 0.2281, 0.404, 0.7802], ["N", 0.9305, 0.2759, 0.5202], ["Al", 0.6125, 0.2691, 0.631], ["Al", 0.8063, 0.3675, 0.8544], ["Al", 0.7101, 0.5702, 0.8522], ["Al", 0.3768, 0.7167, 0.8464], ["N", 0.523, 0.1989, 0.8582], ["Al", 0.3805, 0.8858, 0.6813], ["N", 0.7633, 0.0922, 0.5445], ["N", 0.339, 0.5435, 0.6657], ["O", 0.5822, 0.7242, 0.6297], ["Al", 0.0326, 0.9083, 0.8203], ["N", 0.7372, 0.7138, 0.5692], ["Al", 0.8978, 0.0527, 0.5722], ["O", 0.4312, 0.921, 0.6335], ["O", 0.6674, 0.5538, 0.4744], ["O", 0.8219, 0.5027, 0.5257], ["N", 0.6049, 0.5799, 0.9721], ["O", 0.3728, 0.539, 0.5821], ["Al", 0.7328, 0.7207, 0.7643], ["Al", 0.0863, 0.5868, 0.5762], ["N", 0.9599, 0.3997, 0.7687], ["Al", 0.6375, 0.7927, 0.8717], ["N", 0.3431, 0.269, 0.6742], ["N", 0.0962, 0.8338, 0.5142], ["Al", 0.5934, 0.6507, 0.5832], ["O", 0.8892, 0.709, 0.8791], ["O", 0.7264, 0.1038, 0.906], ["N", 0.9763, 0.7025, 0.576], ["N", 0.8868, 0.8486, 0.6447], ["O", 0.4277, 0.2279, 0.4765], ["Al", 0.1561, 0.1945, 0.9255], ["O", 0.3281, 0.5835, 0.8264], ["O", 0.1796, 0.9275, 0.8334], ["N", 0.1084, 0.1185, 0.9715], ["O", 0.2598, 0.7038, 0.8858]]}, "definitions": "The barrier for holes is the channel's valence edge less the insulator's, and that for electrons is the insulator's conduction edge less the channel's. By our own rule, the glass's valence edge passes over one filled level for every 20 anions, which in oxides usually puts it 0.2 to 0.7 eV under the highest, and with nitrogen can put it further. Its conduction edge passes over up to as many empty levels that are spread over fewer than ten atoms.", "run_times": ["r²SCAN and HSE06 on the channel's crystal in our DFT code (8 atoms): 28 s on 16 vCPUs (AMD EPYC).", "melt, quench and vibrations of the glass with PET-MAD, 6 runs (132 atoms): 2,852 to 2,933 s each on 4 vCPUs (AMD EPYC).", "r²SCAN relaxation of the glass in our DFT code, 6 runs (132 atoms): 133 to 817 s each on 16 vCPUs (AMD EPYC, Intel Xeon).", "levels of the glass in our DFT code, once with HSE06 and twice with dielectric-dependent PBE0, 6 runs (132 atoms): 118 to 254 s each on 16 vCPUs (AMD EPYC, Intel Xeon).", "melt and quench of the insulator on the channel with PET-MAD, 10 runs (289 atoms): 719 to 1,410 s each on 16 vCPUs (AMD EPYC, Intel Xeon).", "r²SCAN relaxation of the stack in our DFT code, 10 runs (289 atoms): 166 to 870 s each on 16 vCPUs (AMD EPYC, Intel Xeon)."]}